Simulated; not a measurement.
{"formula": "Sc6Ni16Si7", "space_group": "Fm-3m", "property": "Bader charges", "method": {"name": "r²SCAN, with Bader's analysis of the density", "program": "our DFT code", "known_error": "In our tests on over 100 crystals, our DFT code's and VASP's mean charges of an element differed by 0.01 e in the median, and by about 0.3 e at most, in perchlorates, where our DFT code's match a calculation with all the electrons."}, "notes": ["Sites are numbered by element in the order of the structure's list, and are given only where an element's atoms differ by 0.05 e or more.", "A Bader charge is not an oxidation state: in a salt it's usually smaller, and in an alloy it also counts how the atoms share the space.", "Our own script averages the atoms' charges, and gives any maximum of the density on a bond between two like atoms of a non-metal or metalloid to those atoms.", "Electrons between the atoms, as in an electride, count as an atom's unless the density has a maximum there."], "caution": "The crystal's structure or ground state is in some doubt; see the notes after the results.", "structure": {"cell": {"a": 11.354}, "sites": [["Sc", "24e", 0.2883, 0, 0], ["Ni", "32f", 0.1195, 0.1195, 0.1195], ["Ni", "32f", 0.3309, 0.3309, 0.3309], ["Si", "4a", 0, 0, 0], ["Si", "24d", 0, 0.25, 0.25]], "relaxed_in": "r²SCAN", "starting_structure": "a calculated one from the Materials Project"}, "values": {"mean_charges_e": {"Sc": 1.54, "Ni": -0.59, "Si": 0.01}, "charges_of_unlike_sites_e": {"Ni1": -0.42, "Ni2": -0.75, "Si1": 0.21, "Si2": -0.02}, "mean_basin_volumes_Å3": {"Sc": 10.8, "Ni": 13.2, "Si": 12.8}}, "ground_state": {"method": "r²SCAN", "program": "our DFT code", "energy_above_hull_meV_per_atom": 0, "magnetic_order": "ferromagnetic", "kind_of_order_is_decided_in_this_method": false}, "notes_on_the_results": {"notes": ["The remaining notes are on the crystal's structure and ground state.", "The magnetic order is undecided, since the lowest states are too close to rank with confidence. DFT often gives a metal weak moments that the real one lacks, so this one's may not be real."]}, "run_times": {"this_property": ["Our DFT code, r²SCAN single point with Bader charges (29 atoms, 6×6×6 k-mesh, spin-polarised): 69 s on 16 vCPUs (AMD EPYC)."]}}